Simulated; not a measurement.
{"formula": "MoPt6Zn", "space_group": "P4/mmm", "property": "relaxed structure and formation energy", "method": {"name": "r²SCAN", "program": "our DFT code", "known_error": "On alloys and other crystals with few anions or none in our tests, it missed measured formation enthalpies by 0.05 eV per atom and volumes by 1.5% on average. Its competing phases and elements may have used any of our builds. Put on one zero, their energies agreed within 0.13 meV per atom in nine of ten, but about one magnetic run in fifty ended in another state."}, "notes": ["A learned potential took the relaxation's first steps, and DFT finished it. No distortion of lower symmetry was looked for, except any that an order of spins or orbitals brings, so the crystal may be unstable against one.", "The values with spin–orbit coupling rest on a further run, with no atom moved and the spins started along c. All the others leave it out. In our tests on six compounds, our DFT code and VASP differed by 0.01 eV per atom on average in the coupling's effect on the formation energy.", "The hull is built from a list of measured and predicted phases of these elements, in the same method. Most of those were relaxed by a learned potential and then loosely by DFT, which in a few left the potential's cell as it was.", "In our tests the cohesive energies of 22 transition metals missed by 0.4 eV per atom on average, and a compound carries its elements' errors in proportion.", "The states at the Fermi level are averaged over about 0.1 eV.", "A label such as Pt1 counts that element's sites, in the structure's order.", "The formation energy is relative to bcc Mo, fcc Pt and hcp Zn.", "r²SCAN can give a metal moments that are too large, or that the real one lacks, and can choose the wrong order."], "structure": {"cell": {"a": 3.925, "c": 7.797}, "sites": [["Mo", "1a", 0, 0, 0], ["Pt", "1c", 0.5, 0.5, 0], ["Pt", "1d", 0.5, 0.5, 0.5], ["Pt", "4i", 0, 0.5, 0.2463], ["Zn", "1b", 0, 0, 0.5]], "relaxed_in": "r²SCAN", "before_relaxation": {"source": "a calculated one, made by putting other elements into a structure from the Materials Project or the Crystallography Open Database and relaxing it with the learned potential PET-OMat", "space_group": "P4/mmm", "cell": {"a": 3.954, "c": 7.836}, "sites": [["Mo", "1a", 0, 0, 0], ["Pt", "1c", 0.5, 0.5, 0], ["Pt", "1d", 0.5, 0.5, 0.5], ["Pt", "4i", 0, 0.5, 0.2454], ["Zn", "1b", 0, 0, 0.5]]}}, "values": {"formation_energy_eV_per_atom": -0.361, "energy_above_hull_meV_per_atom": 0, "cohesive_energy_eV_per_atom": 5.51, "band_gap_eV": 0.0, "states_at_fermi_level_per_eV_per_atom": 0.52, "unenhanced_sommerfeld_coefficient_mJ_per_K2_per_mol_of_atoms": 1.23, "density_g_per_cm3": 18.42, "volume_Å3_per_atom": 15.01, "magnetic_order": "antiferromagnetic", "kind_of_order_is_decided_in_this_method": true, "net_moment_μB_per_formula_unit": 0.0, "formation_energy_with_spin_orbit_eV_per_atom": -0.343, "band_gap_with_spin_orbit_eV": 0.0, "states_at_fermi_level_with_spin_orbit_per_eV_per_atom": 0.52, "dimensions_of_bonding": 3, "is_polar": false, "nearest_neighbours_Å": {"Mo–Pt": 2.75, "Pt–Pt": 2.75, "Pt–Zn": 2.78}, "neighbours": {"Mo": "12 Pt (8 at 2.75 and 4 at 2.78 Å) [cuboctahedron]", "Pt1": "8 Pt at 2.75 Å and 4 Mo at 2.78 Å [cuboctahedron]", "Pt2": "4 Zn at 2.78 Å and 8 Pt at 2.79 Å [cuboctahedron]", "Pt3": "2 Mo at 2.75 Å, 8 Pt (2 at 2.75, 4 at 2.78 and 2 at 2.79 Å) and 2 Zn at 2.79 Å [cuboctahedron]", "Zn": "12 Pt (4 at 2.78 and 8 at 2.79 Å) [cuboctahedron]"}, "shortest_distances_of_other_pairs_Å": {"Mo–Zn": 3.9, "Mo–Mo": 3.92, "Zn–Zn": 3.92}, "lowest_mixture_of_other_formulas": [{"formula": "MoPt9Zn2", "space_group": "P4/mmm", "share_of_atoms": 0.75, "formation_energy_eV_per_atom": -0.372, "structure_is_from": "Alexandria"}, {"formula": "MoPt4", "space_group": "I4/m", "share_of_atoms": 0.156, "formation_energy_eV_per_atom": -0.279, "structure_is_by_analogy": true}, {"formula": "MoPt2", "space_group": "Immm", "share_of_atoms": 0.094, "formation_energy_eV_per_atom": -0.387, "structure_is_from": "the Materials Project"}], "energy_above_that_mixture_meV_per_atom": -2}, "notes_on_the_results": {"notes": ["The relaxed crystal is itself among the listed phases, one from OQMD."]}, "run_times": {"relaxation_and_ground_state": ["The learned potential PET-MAD, first guess at the structure, which DFT may not use (8 atoms): 13 s on 4 vCPUs (AMD EPYC).", "Our DFT code, r²SCAN single point, 16 runs: from 9 s (8 atoms, 384 k-points, light settings) to 32 s (16 atoms, 192 k-points, spin-polarised, light settings) on 4 vCPUs (AMD EPYC), summing to 5.5 min.", "Our DFT code, r²SCAN single point, 3 runs (spin-polarised): from 18 s (16 atoms, 392 k-points) to 41 s (32 atoms, 108 k-points, light settings) on 16 vCPUs (AMD EPYC), summing to 85 s.", "Our DFT code, r²SCAN relaxation (8 atoms, 294 k-points, 4 steps): 17 s on 4 vCPUs (AMD EPYC).", "Our DFT code, r²SCAN relaxation (8 atoms, 810 k-points, spin-polarised, 4 steps): 16 s on 16 vCPUs (AMD EPYC).", "Our DFT code, r²SCAN single point, 2 runs (16 atoms, spin-polarised, light settings): 32 s (192 k-points) and 37 s (250 k-points) on 16 vCPUs (AMD EPYC).", "Our DFT code, r²SCAN single point with band energies (16 atoms, 392 k-points, bands at 111 k-points, spin-polarised): 39 s on 16 vCPUs (AMD EPYC).", "Our DFT code, r²SCAN single point with density of states (16 atoms, 98 k-points, 784-point k-mesh for the density of states, spin-polarised): 24 s on 16 vCPUs (AMD EPYC).", "Our DFT code, r²SCAN+SOC single point with density of states (16 atoms, 98 k-points, 784-point k-mesh for the density of states): 83 s on 16 vCPUs (AMD EPYC).", "Together these used 1.8 vCPU-hours."]}}